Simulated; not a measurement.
{"formula": "BaAgSnTe3", "space_group": "P2_1/m", "property": "band gap", "method": {"name": "HSE06, without phonons or spin–orbit coupling, but for the values that name the coupling", "program": "dft", "known_error": "In our tests HSE06 closed several narrow gaps, of up to 0.3 eV, and an optical one of 0.75 eV. A zero can also be false where the real crystal has a lower symmetry."}, "notes": ["The calculation keeps the crystal's symmetry, so it could miss a gap that needs orbitals or charges to order, or atoms to pair."], "structure": {"cell": {"a": 9.136, "b": 4.545, "c": 9.788, "beta": 104.85}, "sites": [["Ag", "2e", 0.0689, 0.25, 0.08], ["Ba", "2e", 0.1867, 0.25, 0.7541], ["Sn", "2e", 0.6633, 0.25, 0.6395], ["Te", "2e", 0.1135, 0.25, 0.3795], ["Te", "2e", 0.5544, 0.25, 0.3238], ["Te", "2e", 0.7492, 0.25, 0.9604]], "relaxed_in": "r²SCAN+rVV10", "starting_structure": "a calculated one from the Alexandria database"}, "values": {"band_gap_eV": 0.0, "band_gap_with_spin_orbit_eV": 0.0}, "ground_state": {"method": "r²SCAN+rVV10", "program": "dft", "energy_above_hull_meV_per_atom": 56, "band_gap_eV": 0.0, "band_gap_with_spin_orbit_eV": 0.0, "magnetic_order": "none"}, "notes_on_the_results": {"notes": ["When HSE06 is made self-consistent with spin–orbit coupling, there is still no gap."]}, "run_times": {"this_property": ["HSE06 single point with band energies (12 atoms, 48 k-points, bands at 10 k-points): 32 s on 32 vCPUs (Intel Xeon).", "HSE06 single point (12 atoms, 48 k-points): 31 s on 32 vCPUs (Intel Xeon).", "r²SCAN+SOC single point with band energies (12 atoms, 72 k-points, with a search for the band edges over many further k-points): 49 s on 16 vCPUs (Intel Xeon).", "HSE06+SOC single point with band energies (12 atoms, 48 k-points, bands at 1 k-point): 13 min on 16 vCPUs (Intel Xeon).", "r²SCAN single point (12 atoms, 30 k-points): 15 s on 4 vCPUs (Intel Xeon).", "r²SCAN single point (12 atoms, 240 k-points): 15 s on 16 vCPUs (Intel Xeon).", "r²SCAN single point with band energies (12 atoms, 120 k-points, bands at 184 k-points): 33 s on 16 vCPUs (Intel Xeon).", "Together these used 4.5 vCPU-hours."]}}